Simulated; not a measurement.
{"formula": "LiSrCuF6", "space_group": "P312", "property": "effective masses", "method": {"name": "r²SCAN without spin–orbit coupling or phonons, as the bare bands' conductivity masses, averaged over each edge's carriers at 300 K", "program": "The DFT code and BoltzTraP2 26.3.1"}, "notes": ["A carrier's mass is the harmonic mean over directions.", "The distance to the next band is the least at one k-point, among the states within 0.1 eV of the edge.", "A density-of-states mass is that of one band with both spins which would hold as many carriers.", "The moments are held in their order, which a real crystal may have lost at 300 K. Another order, even of nearly the same energy, can halve or double a heavy mass.", "Coordinates of k are in the reciprocal axes of the conventional cell.", "The remaining notes are on the crystal's structure and ground state.", "r²SCAN can choose the wrong magnetic order, or give one to a crystal that really has none."], "caution": "Some of these results are doubtful; see the notes after them.", "structure": {"cell": {"a": 5.111, "c": 5.21}, "sites": [["Li", "1a", 0, 0, 0], ["Sr", "1d", "1/3", "2/3", 0.5], ["Cu", "1e", "2/3", "1/3", 0], ["F", "6l", 0.3505, 0.0449, 0.7927]], "relaxed_in": "r²SCAN", "starting_structure": "a calculated one from the Alexandria database"}, "values": {"electron_mass_mₑ": 10, "electron_masses_by_direction_mₑ": {"in the ab plane": 9.3, "along c": 12}, "electron_density_of_states_mass_mₑ": 7.7, "effective_density_of_conduction_states_at_300_K_per_cm3": 5.4e+20, "conduction_bottom_at": "near k = (0.34, 0.32, 0.16)", "distance_to_the_next_conduction_band_of_its_spin_eV": 0.06, "distance_to_the_conduction_bottom_of_the_other_spin_eV": "over 5", "hole_mass_mₑ": 10, "hole_masses_by_direction_mₑ": {"in the ab plane": 9.8, "along c": 12}, "hole_density_of_states_mass_mₑ": 10, "effective_density_of_valence_states_at_300_K_per_cm3": 8.2e+20, "valence_top_at": "near k = (0.66, −0.32, 0.17)", "distance_to_the_next_valence_band_of_its_spin_eV": 0.0, "distance_to_the_valence_top_of_the_other_spin_eV": 0.44}, "ground_state": {"method": "r²SCAN", "program": "dft", "energy_above_hull_meV_per_atom": 0, "magnetic_order": "ferromagnetic", "kind_of_order_is_decided_in_this_method": false}, "notes_on_the_results": {"notes": ["Electrons, whose edge lies at a point near k = (0.34, 0.32, 0.16): 9.26 mₑ in the ab plane and 12.0 along c, with a harmonic mean of 10.0. Their density-of-states mass, that of one band with both spins which would hold as many carriers as all their valleys do, is 7.72 mₑ. At the edge's own wavevector, the next band of its spin lies 0.20 eV higher. Among the states within 0.1 eV of the edge, that vertical distance falls to about 0.06 eV. The other spin's edge lies about 5.38 eV higher.", "The gap of these bands, 2.11 eV, is well under HSE06's, 4.14, but HSE06 can overstate the gaps of such compounds, so either may be the nearer.", "The remaining notes are on the crystal's structure and ground state.", "The magnetic order is undecided, since the lowest states are too close to rank with confidence.", "The gap depends on the order: in r²SCAN and on the same k-points, another state, with opposed spins and no net moment, has a gap that is 0.08 eV wider.", "Without a U, the gap in r²SCAN of a compound with moments on an open d shell can be several times too narrow."], "on_the_method": {"known_error": "We have no test on magnets or on bands as narrow as its electrons' and holes', whose masses depend strongly on the functional, and whose real carriers often hop as small polarons."}}, "run_times": {"this_property": ["r²SCAN single point with band energies, 4 runs (9 atoms, 8×8×8 k-mesh, spin-polarised): from 10 s (bands at 65 k-points) to 46 s (bands at 320 k-points) on 16 vCPUs, summing to 96 s.", "r²SCAN single point with band energies, 2 runs (9 atoms, 8×8×8 k-mesh, spin-polarised): 32 s (bands at 2 k-points) and 42 s (bands at 15 k-points) on 4 vCPUs (Intel Xeon).", "BoltzTraP2, band interpolation and Boltzmann transport (9 atoms, 5 bands, 252 irreducible k-points): 8 s on 4 vCPUs (AMD EPYC).", "Together these used 31 vCPU-minutes."]}}